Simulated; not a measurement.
{"formula": "TlCr5Se8", "space_group": "C2/m", "property": "the band gap in LAK, TASK, mTASK or HLE17, semilocal stand-ins for a hybrid", "method": {"name": "a meta-GGA made for gaps, starting from the crystal as relaxed in r²SCAN", "program": "VASP 6.6.1", "settings": {"functional": "TASK"}, "run_in": "TASK", "in_general": "Each meta-GGA is self-consistent on the ground state's structure and magnetic order, without spin–orbit coupling. In our tests against measured gaps, mean errors for s–p semiconductors and wide-gap insulators were: TASK +0.1 and −0.5 eV, mTASK +0.4 and +0.5, LAK −0.2 and −2.4, HLE17 −0.3 and −1.7, and r²SCAN −0.6 and −2.5. All were low for oxides with empty d shells, and TASK averaged −0.7 in oxides and fluorides. VASP gives the levels, and our own scripts find the band edges. Any check in GPAW calls Libxc through a wrapper of our own for LAK and HLE17, and makes some of its PAW files afresh.", "caveats": ["With Tl, Pb or Bi, TASK's gaps lay 0.9 eV over the measured ones on average in our 15 tests, partly for want of spin–orbit coupling."]}, "notes": ["With Tl, Pb or Bi, TASK's gaps lay 0.9 eV over the measured ones on average in our 15 tests, partly for want of spin–orbit coupling."], "values": {"band_gap_in_TASK_in_eV": 0.16, "excess_of_the_least_direct_gap_over_the_band_gap_in_TASK_in_eV": 0.29}, "structure": {"cell": {"a": 18.949, "b": 3.665, "c": 9.089, "beta": 105.32}, "sites": [["Tl", "2a", 0, 0, 0], ["Cr", "2d", 0, 0.5, 0.5], ["Cr", "4i", 0.1578, 0, 0.4743], ["Cr", "4i", 0.2044, 0, 0.8343], ["Se", "4i", 0.0761, 0, 0.6515], ["Se", "4i", 0.2619, 0, 0.3441], ["Se", "4i", 0.3299, 0, 0.0109], ["Se", "4i", 0.4164, 0, 0.6775]], "relaxed_in": "r²SCAN", "starting_structure": "a measured one from the Crystallography Open Database"}, "notes_on_the_results": {"notes": ["Band gap in TASK, by VASP, on the structure and in the magnetic order that r²SCAN gave: 0.16 eV, indirect, from a point near k = (0.61, 0, 0.27) to a point near k = (0.11, 0.38, 0.44). Both edges belong to the majority spin. The least direct gap within one spin is 0.45 eV, at a point near k = (0, 0.15, 0). Here k is in the reciprocal axes of the conventional cell.", "Band gap in r²SCAN itself, by our DFT code in the ground state: 0.42 eV, indirect, from the zone-boundary point k = (1, 0, −0.5) to a point near k = (1, 0.47, −0.5).", "Moments within atomic spheres in TASK: Cr 3.19 μB (r²SCAN has 2.93), Se 0.25 μB (r²SCAN has 0.12)."]}, "run_times": {"this_calculation": ["VASP, TASK ground state and band-edge search, including its r²SCAN start (14 atoms, 80 k-points, spin-polarised): 49 min on 16 vCPUs (AMD EPYC)."]}}